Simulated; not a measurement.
{"formula": "NbIr", "space_group": "P4/mmm", "property": "relaxed structure and ground state", "method": {"name": "r²SCAN", "program": "VASP 6.6.1", "in_general": "The crystal is relaxed with density functional theory in VASP, a plane-wave PAW code, using r²SCAN, a meta-GGA functional, with spin. DFT starts from a learned potential's guess (PET-MAD or PET-OMat) where that lies near the starting structure, and from the starting structure too where the guess goes far. A few collinear magnetic orders are tried wherever a moment survives, and the relaxation keeps the starting symmetry unless such an order lowers it. All this is at 0 K, for perfectly ordered crystals, without zero-point energy, spin–orbit coupling, a Hubbard U or long-range dispersion forces. VASP gives the energies, forces and stresses, and our own optimiser moves the atoms and the cell, with the stress corrected for the finite cutoff."}, "values": {"volume_Å3_per_atom": 15.84, "density_g_per_cm3": 14.95, "formation_energy_eV_per_atom": -0.59, "cohesive_energy_eV_per_atom": 7.34, "band_gap_eV": 0.0, "magnetic_order": "none"}, "structure": {"cell": {"a": 2.861, "c": 3.87}, "sites": [["Nb", "1a", 0, 0, 0], ["Ir", "1d", 0.5, 0.5, 0.5]], "relaxed_in": "r²SCAN", "starting_structure": "a measured one from the Crystallography Open Database", "before_relaxation": {"space_group": "P4/mmm", "cell": {"a": 2.848, "c": 3.863}, "sites": [["Nb", "1a", 0, 0, 0], ["Ir", "1d", 0.5, 0.5, 0.5]]}}, "measured": ["Measured at an unlisted temperature: a = 2.848 Å and c = 3.863 Å (Giessen and Grant, Acta Crystallographica, 1964; COD 2310164). The relaxed volume is 1.1% larger."], "notes_on_the_results": {"notes": ["Relaxed NbIr: space group P4/mmm, 2 atoms in the primitive cell, 15.84 Å³ per atom, 14.95 g/cm³", "Neighbours: Nb has 8 Ir at 2.80 Å and 4 Nb at 2.86 Å [cuboctahedron]. Ir has 8 Nb at 2.80 Å and 4 Ir at 2.86 Å [cuboctahedron].", "Formation energy: −0.590 eV per atom, from bcc Nb (space group Im-3m) and fcc Ir (space group Fm-3m).", "Magnetism: no moments. No lower state came from starting with parallel or opposed spins.", "Band gap (r²SCAN): none, so it is a metal. The density of states at the Fermi level, averaged over about 0.1 eV, is 0.77 per eV per atom."]}, "run_times": {"this_calculation": ["VASP, r²SCAN single point, 9 runs (light settings): from 20 s (2 atoms, 150 k-points, spin-polarised) to 2.9 min (4 atoms, 600 k-points, spin-polarised) on 4 vCPUs (Intel Xeon), summing to 12 min.", "The learned potential PET-OMat, finite-difference Hessian to precondition DFT's relaxation, 2 runs (2 atoms): 11 to 13 s each on 4 vCPUs (Intel Xeon).", "VASP, r²SCAN relaxation (2 atoms, 1,372 k-points, 2 steps): 86 s on 4 vCPUs (Intel Xeon).", "VASP, r²SCAN relaxation (2 atoms, 3,380 k-points, 3 steps): 2.3 min on 16 vCPUs (Intel Xeon).", "VASP, r²SCAN single point with band energies (2 atoms, 1,372 k-points, bands at 315 k-points): 1.9 min on 4 vCPUs (AMD EPYC).", "Together these used 99 vCPU-minutes."]}}